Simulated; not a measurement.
{"what": "Modifying a surface, as before an etch: added HCl, on bare α-quartz SiO₂(0001), closed by siloxane bridges", "coverage": "7 HCl molecules in the cell, which is 4.9 per nm², or 1 for each (1×1) cell of the unreconstructed face", "series": "The coverage changes, through 1, 2, 4, 5, 7 and 10 in the cell.", "method": "Plane-wave PAW DFT in our DFT code, with a smooth cutoff centred on 570 eV, a Γ-centred 2×2 mesh, a dipole correction, and Gaussian smearing of 0.02 eV, extrapolated to zero. Slabs and gases were relaxed in r²SCAN+rVV10. RPBE, rev-vdW-DF2 and HSE06 are single points on the r²SCAN+rVV10 structures and lattice, and of those only rev-vdW-DF2 has dispersion. The cell keeps the untreated lattice, so a modified layer can be strained. Energies have no zero-point, thermal or spin–orbit terms, and none is a barrier. Each slab's energy had a search for lower electronic states, spin-polarised ones included (a lighter one in HSE06). Each gas is the lowest of a few shapes, in each functional's own lowest spin, which needn't be the measured ground state.", "starting_surface": "H₁₄O₇₇Si₃₅, over 143.6 Å². The slab was cut from the bulk crystal, with five planes of Si. Its lowest layers are held at the bulk's places, and their cut bonds are capped with OH. Its top was annealed with the learned potential PET-MAD-S 1.6, and r²SCAN+rVV10 then chose among several forms. Its highest filled level lies at its back.", "search": "Basin hopping with short anneals, on the learned potentials PET-MAD-XS and PET-MAD-S (1.6), which have no spin, tried 35,850 structures, with the added atoms on the surface, in its bonds and beneath it. From the lowest, 200 more were tried on another learned potential. The lowest structures at a neighbouring coverage (after a further search) and with other added elements were also tried here, first on a learned potential. The surface's own atoms could move, but none was added or lost. A structure didn't count if a molecule had come off (but for a hydride that hydrogen bonds hold), if two like added atoms had bonded, if one lay among the held atoms, or if it stood over 6 Å above the starting top. DFT calculated 20 of them and relaxed 3, with PET-MAD-S choosing the optimiser's steps. The lowest in this cell needn't be the real surface's form, nor one that it can reach.", "known_errors": "This surface's values haven't been checked against measurements. On elemental metals, r²SCAN+rVV10 overbound 14 measured adatoms by a mean 12% of their bonds (0.41 eV), and RPBE erred by 5%. Against nine measured enthalpies of reactions among main-group gases, the bare electronic energies were off by a mean 2% (0.16 eV) in r²SCAN+rVV10, 8% in RPBE, 5% in rev-vdW-DF2 and 2% in HSE06. Against four of tungsten's fluorides, which also lack spin–orbit coupling, r²SCAN+rVV10 overbound by a mean 7% (0.9 eV). Removal energies haven't been checked against measurements, and aren't etch rates. They can jump by several eV between coverages, with how well the hole heals. Of about 1,600 whose remaining atoms another calculation also reached, a fifth were over 10% lower with the rest in its lowest known form. RPBE's removal energies can be far below the others'. In one test each on Si, TiN and HfO₂, relaxing the slabs in RPBE at its own volume raised them by 1, 5 and 19% (up to 0.65 eV), which closed under a fifth of that difference. A second search, twice as hard and from another seed, ended over 0.05 eV a cell above or below the first in 3 of 78 plain overlayers, and in 33 of 76 rebuilt layers. Those 33 differed by a median 3% of the mean reaction energy (0.04 eV), and four by over 10%. On the same structures and one k-point, VASP differed from our DFT code by a mean 0.7% in both 173 reaction energies (0.01 eV) and 100 removal energies (0.03 eV). Lower structures can still have been missed. A rebuilt layer's shift of levels depends on the structure that its search ended in, which all the methods share. In 76 such layers a second search moved it by a mean 22% (0.24 eV) in r²SCAN+rVV10, and by up to 2 eV, with a change of sign. It moved 78 plain overlayers' shifts by a mean 4%, and seven of those by 0.05 to 0.5 eV.", "lowest_structure_in_r²SCAN+rVV10": "Back bonds broken in the cell: 14. Added atoms that lie beneath a neighbour, other than H on N, O or a halogen: 0. Atoms other than H, N, O, S and halogens that lie over 1.2 Å from the starting places that they best match: 14 Si (up to 2.6 Å). With so many moved, another matching of the atoms could give far fewer broken and new bonds. Still whole: 0 of the 7 HCl. New bonds among the surface's own atoms: 7 Si–O.", "reaction_energies_eV (negative is downhill)": [{"reaction": "HCl(g) → HCl(surface, split or whole)", "mean_from_the_starting_surface": {"r²SCAN+rVV10": -0.8, "RPBE": -0.43, "rev-vdW-DF2": -0.77, "HSE06": -0.54}, "methods_on_its_sign": "they agree", "mean_from_5_to_7_in_the_cell": {"r²SCAN+rVV10": -0.9, "RPBE": -0.22, "rev-vdW-DF2": -0.77, "HSE06": -0.55}}], "taking_off_an_atom": {"about": "The energy to take one atom of the surface into the gas, alone or with ligands from within 5 Å. PET-MAD-S ranked up to 12 unlike atoms that have enough within that reach, mostly with only their own and the nearest others, and DFT relaxed what the easiest of those left behind. That had no further search, so each value is an upper bound on its reaction's energy in this cell. A lone atom was taken from a modified site. Bonds and moves are net changes, since a like atom can drop into the hole. Only these products were tried.", "from_this_surface": [{"leaves_as": "H₂O(g)", "its_unpaired_electrons_in_r²SCAN+rVV10": 0, "energy_eV": {"r²SCAN+rVV10": 1.07, "RPBE": 0.3, "rev-vdW-DF2": 0.9, "HSE06": 0.74}, "methods_on_the_sign": "they agree", "bonds_cut": {"O–H": 1, "Si–O": 1}, "net_bonds_gained_by_the_rest": {"Si–O": 1}, "its_ligands": "It had 1 of its 2 ligands, and took 1 from other atoms.", "atoms_tried": 3, "largest_move_of_the_rest_Å": 1.25}]}, "the_modified_layer": {"about": "All in r²SCAN+rVV10, as means over each group. For the surface's own atoms, two numbers are the values before and after the modification. Bonds are judged by distance. A back bond joins two of the starting surface's atoms, other than H and terminal groups, and counts as broken once it's 25% longer or another atom has gone into it. ICOHP (more negative for a stronger covalent bond, and not a bond energy) and the bond order ICOBI come from our DFT code's own, still provisional projection, and compare only between bonds of the same elements. Bader's charges are left out where their basins are in doubt. Löwdin's depend on the projection, and show only trends.", "added_atoms": [{"atoms": "7 Cl, bonded to 1 Si", "height_over_those_Å": 1.75, "Bader_charge_e": -0.78, "Löwdin_charge_e": -0.25, "Cl–Si": {"length_Å": 2.062, "ICOHP_eV": -7.56, "ICOBI": 0.83}}, {"atoms": "7 H, bonded to 1 O", "height_over_those_Å": 0.66, "Bader_charge_e": 0.63, "Löwdin_charge_e": 0.41, "H–O": {"length_Å": 0.965, "ICOHP_eV": -9.11, "ICOBI": 0.75}}], "lowest_and_highest_added_atom_over_the_starting_top_Å": [1.31, 2.06], "mean_distance_to_the_nearest_like_added_atom_Å": {"H": 4.86, "Cl": 4.86}, "the_surface's_atoms": [{"atoms": "7 O, bonded to 1 H of the added atoms", "rise_Å": 0.73, "Bader_charge_e": [-1.67, -1.47], "change_of_Löwdin_charge_e": 0.05, "back_bonds_an_atom": {"before": 2.0, "kept": 1.0, "broken": 1.0}, "kept_back_bonds": {"to": "Si", "length_Å": [1.609, 1.604], "ICOHP_eV": [-9.01, -9.2], "ICOBI": [0.745, 0.822]}}, {"atoms": "7 Si, bonded to 1 Cl of the added atoms", "rise_Å": 0.94, "Bader_charge_e": [3.35, 3.29], "change_of_Löwdin_charge_e": -0.15, "back_bonds_an_atom": {"before": 4.0, "kept": 3.0, "broken": 1.0}, "kept_back_bonds": {"to": "O", "length_Å": [1.606, 1.608], "ICOHP_eV": [-9.12, -9.01], "ICOBI": [0.757, 0.784]}}], "broken_back_bonds_in_the_cell": 14}, "levels_eV": {"about": "The edges are the highest filled and lowest empty levels on the mesh, from the vacuum over the top face. The whole slab's are often states of its untreated back, so the upper half's take only levels with a third or more of their weight above about the starting slab's middle, and can jump by 1 eV or more as a level crosses that share. They are a thin slab's, which may be surface states, and aren't the bulk's ionisation energy or electron affinity.", "edges": {"r²SCAN+rVV10": {"before": {"whole_slab": [-8.75, -2.26], "upper_half": [-8.84, -1.56]}, "after": {"whole_slab": [-8.08, -1.58], "upper_half": [-8.12, -1.58]}}, "HSE06": {"before": {"whole_slab": [-9.69, -1.99], "upper_half": [-9.74, -1.36]}, "after": {"whole_slab": [-8.9, -1.32], "upper_half": [-8.9, -1.32]}}}, "rise_of_the_vacuum_level_over_the_held_atoms'_potential": {"r²SCAN+rVV10": -0.66, "RPBE": -0.58, "rev-vdW-DF2": -0.66, "HSE06": -0.69}}, "other_structures": {"others_that_r²SCAN+rVV10_relaxed_to_within_0.01_to_0.2_eV_a_cell": 0}, "structure": {"about": "Relaxed in r²SCAN+rVV10, in Cartesian Å, and without its 63 deepest atoms.", "cell": [[12.878, 0.0, 0.0], [-6.439, 11.153, 0.0], [0.0, 0.0, 27.0]], "added": ["Cl 5.44 2.89 11.99", "Cl 4.52 7.67 11.99", "Cl -0.08 9.27 11.99", "Cl 0.84 4.49 11.99", "Cl 10.04 1.30 11.99", "Cl 9.12 6.08 11.99", "Cl -4.68 10.86 11.99", "H 5.66 4.97 11.25", "H 6.58 0.19 11.25", "H 4.74 9.75 11.25", "H 1.06 6.56 11.25", "H 10.26 3.38 11.25", "H 1.98 1.78 11.24", "H -3.54 8.16 11.24"], "others": ["O 2.36 2.38 10.59", "O -3.16 8.75 10.59", "O -2.24 3.97 10.59", "O 5.12 10.34 10.59", "O 1.44 7.16 10.59", "O 6.96 0.78 10.58", "O 6.04 5.56 10.58", "Si 1.68 3.79 10.24", "Si 0.76 8.57 10.24", "Si -3.84 10.16 10.24", "Si 6.28 2.19 10.24", "Si 10.88 0.60 10.24", "Si -2.92 5.38 10.24", "Si 5.36 6.97 10.24", "O -2.69 11.14 9.71", "O -1.77 6.36 9.71", "O -0.85 1.58 9.71", "O 2.83 4.76 9.71", "O 1.91 9.54 9.71", "O 7.43 3.17 9.71", "O 6.51 7.95 9.71", "O 5.13 2.12 9.11", "O -0.39 8.49 9.11", "O 0.53 3.71 9.11", "O 4.21 6.90 9.11", "O 9.73 0.53 9.10", "O 8.81 5.31 9.10", "O -4.99 10.09 9.10", "Si 4.14 0.99 8.50", "Si -1.38 7.36 8.50", "Si -0.46 2.58 8.50", "Si 3.22 5.77 8.50", "Si 2.30 10.55 8.50", "Si 7.82 4.17 8.50", "Si 6.90 8.95 8.50", "O -1.74 3.28 7.83", "O 2.86 1.68 7.83", "O 5.62 9.65 7.83", "O -2.66 8.06 7.83", "O 6.54 4.87 7.83", "O 1.94 6.46 7.83", "O 7.46 0.09 7.83", "O 4.89 0.14 7.34", "O -0.63 6.51 7.34", "O 3.97 4.92 7.34", "O 0.29 1.73 7.34", "O 3.05 9.70 7.34", "O 7.65 8.11 7.34", "O 8.57 3.33 7.34", "Si 5.42 4.66 6.69", "Si 1.74 1.48 6.69", "Si 0.82 6.26 6.69", "Si -0.10 11.04 6.69", "Si 4.50 9.44 6.69", "Si 10.02 3.07 6.69", "Si -3.78 7.85 6.69", "O -4.66 11.13 6.09", "O 0.85 4.76 6.09", "O -0.07 9.54 6.09", "O 5.45 3.17 6.09", "O 4.53 7.95 6.09", "O 10.05 1.57 6.09", "O 9.13 6.35 6.09"]}, "run_times": ["r²SCAN+rVV10 relaxation of the starting surface in our DFT code, with other functionals' single points (126 atoms): 661 s on 16 vCPUs (AMD EPYC).", "r²SCAN+rVV10 relaxations of a gas in our DFT code, with other functionals' single points, 2 runs (2 to 3 atoms): 291 to 800 s each on 8 vCPUs (AMD EPYC).", "relaxations with the treatment undone, on the learned potential PET-MAD-S (1.6): 42 s on 16 vCPUs (Intel Xeon 6975P-C).", "HSE06 single points in our DFT code, from r²SCAN+rVV10's states, 2 runs (126 to 137 atoms): 1,270 to 1,344 s each on 32 vCPUs (Intel Xeon).", "basin hopping on the learned potentials PET-MAD-XS and PET-MAD-S (1.6), 4 runs (140 atoms): 3,256 to 4,720 s each on 16 vCPUs (AMD EPYC, Intel Xeon).", "random changes to structures, with no calculation: 9 s on 4 vCPUs (AMD EPYC).", "relaxations with a learned potential, and not DFT, 4 runs (140 atoms): 1 to 40 s each on one shared H100.", "r²SCAN+rVV10 relaxations of a coverage's candidates in our DFT code, with other functionals' single points (140 atoms): 3,096 s on 16 vCPUs (AMD EPYC 9755).", "r²SCAN+rVV10 relaxations of the surfaces that products leave behind, in our DFT code, with other functionals' single points (137 atoms): 912 s on 16 vCPUs (AMD EPYC 9755)."]}